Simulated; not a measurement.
{"defect": "Y in place of Hf", "place": "2.9 Å from the electrode's outer plane at interface 1", "stack": "monoclinic HfO₂(001) between Ti₃AlC(001) electrodes", "series": ["Y in place of the oxide's cation, in a stack of monoclinic HfO₂(001) between Ti₃AlC(001) electrodes, by its depth", "Impurities in place of the oxide's cation at interface 1, in a stack of monoclinic HfO₂(001) between Ti₃AlC(001) electrodes, by the element", "Y in place of the oxide's cation at the interface, for monoclinic HfO₂ between electrodes, by the electrode"], "model": "The clean cell has 276 atoms and an area of 132 Å², with sides of 11.5 and 11.6 Å. It repeats the electrode and the oxide with no vacuum, so it's a shorted capacitor with two interfaces, whose outer planes of metal are 18.8 Å apart. The electrode is 5 atomic planes of cubic antiperovskite Ti₃AlC(001), ending in its planes of Ti and Al, as a stand-in for TiAlC. It's strained by −1.7% and −3.0% in the plane, to fit the oxide, which has r²SCAN's lattice. The oxide has its exact formula, with no further oxygen for the electrode. From interface 1 to 2, its planes of 10 cations have 10, 20, 20, 20, 20, 20 and 10 O atoms before, between and after them. The learned potential PET-MAD annealed its faces from 2200 K, with springs that kept the electrode whole and the layers from mixing. r²SCAN took the lowest of 2 such stacks, tried 14 local disturbances on it (none of the last round lowered it by over 0.06 eV), and relaxed its atoms and period. It is one model, and a real interface has many structures.", "method": "Plane-wave PAW DFT, with waves that fade out about a cutoff of 510 eV and end at 561, a shifted 2×2×1 k-mesh and 0.2 eV of Gaussian smearing, extrapolated to none. The meta-GGA r²SCAN relaxed all the atoms. The screened hybrid HSE06, the meta-GGA LAK and the GGA PBEsol are single points on its structures. Each functional's last run had a search for lower electronic states, and a free spin unless a note says otherwise. A hybrid gives the oxide the widest gap of these, and is the least suited to the metal. The learned potential PET-MAD relaxed 13 starts at this site. r²SCAN relaxed 3 of the resulting forms. Before r²SCAN's lowest form was chosen, another learned potential relaxed 64 distortions of the best so far, which gave no new form to try. The lattice is the clean stack's. Every formation energy includes r²SCAN's step to a 4×4×1 mesh, which is +0.00 eV. The oxide's band edges are its bulk's in the same functional, lined up by the potential at its inner atoms. The cell is neutral, so any charge on the defect comes from the electrodes, whose Fermi level sets it. Every value is for this cell's 7.5 × 10¹³ defects per cm², with no correction to a lone defect. Inside the oxide that density favours smaller charges, lowers a positive defect's levels and raises a negative one's. No value has vibrations or temperature.", "known_errors": "Against 10 measured barriers for electrons, in stacks with stoichiometric interfaces, HSE06 was 1.34 eV off on average (42% of their size), mostly too low. That failed our check, as it did no better between like cases than predicting no change. Against 8 measured barriers for electrons, in stacks with oxidised interfaces, HSE06 was 0.80 eV off on average (25% of their size), mostly too low. That failed our check, as it did no better between like cases than predicting no change. A defect's shift of the barrier had the measured sign in 9 of 9 cases in HSE06, as a median over sites, though 7 of those medians were under 0.1 eV. No formation energy or size of a shift was checked. Where this model's barriers differ from a real gate's, a defect inside the oxide can take another charge there, and its energy differs by about its charge times that. In r²SCAN, doubling the cell's area (at one k-point) lowered the formation energies of charged defects inside the oxide by 0.07 to 0.21 eV in HfO₂ (four cases, averaging 3.5% of their mean size) and by 0.4 to 0.5 eV in SiO₂ (three, 23%). It moved two in amorphous Al₂O₃ by −0.1 and +0.7 eV, the second of which had rebuilt the small cell's glass, and two at an interface by up to 0.06 eV. A harder search, from other random starts, agreed within 0.02 eV in 22 of 23 sampled cases, and lowered one O vacancy in a glass by 1.4 eV (23%). Both used only PET-MAD. Further starts from another learned potential lowered 5 of 50 cases by over 0.1 eV, by a median of 0.4 eV (19%) and up to 4.8, and the method says whether this case had those. No search annealed, so a lower form can still be missed, above all in a glass.", "notes": ["In PBEsol the oxide's inner atoms hold a little charge at the Fermi level, in the tails of the electrode's states or in states of their own.", "With a free spin HSE06 makes a false magnet of this electrode (0.12 μB on its average atom), so its values here have no spin."], "conventions": "A formation energy exchanges atoms with hcp Y and hcp Hf. A solid element has its r²SCAN structure and no spin, and a hybrid's energy for a metal is a doubtful zero. Edges and peaks count from the Fermi level, and the near atoms' places from the defect, with z rising through the oxide from interface 1 to 2. The barrier runs from the Fermi level to the oxide's conduction edge. The bands' shift fades towards a far electrode because the two are shorted. The barrier's shift follows that of the bands back to the nearer interface, and a positive one raises the electrode's effective work function. A peak is one in the density of Kohn–Sham states on the oxide's atoms near the defect, between −5 and +2.8 eV, and isn't a charge transition level. An orbital of both spins that lay wholly on those atoms would count as two states.", "the_site_in_the_clean_stack_in_r²SCAN": [{"atom": "Hf114", "bonds_angstrom": ["O 2.03", "O 2.04", "O 2.05", "O 2.11", "O 2.24", "O 2.38"], "bader_charge": 2.55}], "formation_energy_eV": {"HSE06": -1.39, "LAK": -1.05, "r²SCAN": -1.27, "PBEsol": -1.36}, "electron_barrier_of_the_clean_interface_eV": {"HSE06": 0.85, "LAK": 0.69, "r²SCAN": 0.57, "PBEsol": 0.41}, "shift_of_that_barrier_eV": {"HSE06": 0.14, "LAK": 0.16, "r²SCAN": 0.15, "PBEsol": 0.11}, "agreement_of_the_functionals": {"formation_energy": "the same sign in all, with a spread of 0.34 eV, or 27% of its mean size", "shift_of_the_barrier": "the same sign in all, with a spread of 0.05 eV, or 36% of its mean size"}, "relaxed_structure": {"r²SCAN": {"bonds_angstrom": {"Y277": {"O120": 2.16, "O99": 2.18, "O104": 2.25, "O134": 2.27, "O123": 2.38, "O129": 2.46, "Al93": 3.41}}, "largest_move_of_a_host_atom_angstrom": {"within 5 Å": 0.18, "beyond": 0.06}, "near_atoms_angstrom": {"Y277": [0.0, 0.0, 0.0], "O120": [-2.0, -0.52, 0.65], "O99": [1.77, 0.26, -1.25], "O104": [-0.63, 1.94, -0.95], "O134": [-0.36, 1.12, 1.94], "O123": [1.99, 0.2, 1.29], "O129": [0.33, -2.01, 1.37], "Ti86": [1.53, -0.5, -2.94], "Hf140": [-2.32, 0.67, 2.36], "Hf108": [3.24, 1.01, -0.12], "Al93": [-1.2, -0.48, -3.16], "Hf143": [1.39, 1.66, 2.8], "Hf138": [2.14, -1.64, 2.39], "Hf109": [0.89, -3.6, -0.25], "O118": [2.56, -2.69, 0.51], "O105": [-1.11, -3.48, -0.88], "Ti92": [-1.18, 2.23, -2.82]}}}, "electrons": {"HSE06": {"oxide_edges_nearest_the_defect_in_the_clean_stack_eV": {"valence": -4.83, "conduction": 0.85}, "those_edges_as_the_layer_of_defects_shifts_them_eV": {"valence": -4.76, "conduction": 0.92}, "peaks_that_it_adds_in_that_gap": "none found", "bader_electrons_gained_by_the_electrode": -0.13, "bader_charges": {"Y277": 2.2, "O120": -1.36, "O99": -1.4, "O104": -1.41, "O134": -1.37, "O123": -1.4, "O129": -1.41}, "their_changes_from_the_clean_stack": {"O120": 0.01, "O99": 0.01, "O104": -0.01, "O134": -0.01, "O123": -0.01, "O129": 0.01}, "shift_of_the_oxide's_bands_eV_by_distance_from_that_interface": {"4 Å": 0.07, "7 Å": 0.09, "10 Å": 0.07, "12 Å": 0.04, "15 Å": 0.02}}, "LAK": {"oxide_edges_nearest_the_defect_in_the_clean_stack_eV": {"valence": -4.11, "conduction": 0.69}, "those_edges_as_the_layer_of_defects_shifts_them_eV": {"valence": -4.02, "conduction": 0.78}, "peaks_that_it_adds_in_that_gap": "none found", "bader_electrons_gained_by_the_electrode": -0.15, "bader_charges": {"Y277": 2.21, "O120": -1.36, "O99": -1.38, "O104": -1.39, "O134": -1.37, "O123": -1.4, "O129": -1.41}, "their_changes_from_the_clean_stack": {"O120": 0.01, "O99": 0.01, "O104": -0.01, "O134": 0.0, "O123": -0.01, "O129": 0.01}, "spin_on_the_near_atoms_muB": 0.39, "shift_of_the_oxide's_bands_eV_by_distance_from_that_interface": {"4 Å": 0.09, "7 Å": 0.11, "10 Å": 0.08, "12 Å": 0.05, "15 Å": 0.03}}, "r²SCAN": {"oxide_edges_nearest_the_defect_in_the_clean_stack_eV": {"valence": -4.01, "conduction": 0.57}, "those_edges_as_the_layer_of_defects_shifts_them_eV": {"valence": -3.93, "conduction": 0.65}, "peaks_that_it_adds_in_that_gap": "none found", "bader_electrons_gained_by_the_electrode": -0.13, "bader_charges": {"Y277": 2.18, "O120": -1.33, "O99": -1.37, "O104": -1.38, "O134": -1.35, "O123": -1.38, "O129": -1.39}, "their_changes_from_the_clean_stack": {"O120": 0.01, "O99": 0.01, "O104": -0.01, "O134": -0.01, "O123": -0.01, "O129": 0.01}, "spin_on_the_near_atoms_muB": 0.36, "shift_of_the_oxide's_bands_eV_by_distance_from_that_interface": {"4 Å": 0.08, "7 Å": 0.1, "10 Å": 0.07, "12 Å": 0.05, "15 Å": 0.02}}, "PBEsol": {"oxide_edges_nearest_the_defect_in_the_clean_stack_eV": {"valence": -3.56, "conduction": 0.41}, "those_edges_as_the_layer_of_defects_shifts_them_eV": {"valence": -3.5, "conduction": 0.48}, "peaks_that_it_adds_in_that_gap": "none found", "bader_electrons_gained_by_the_electrode": -0.1, "bader_charges": {"Y277": 2.09, "O120": -1.28, "O99": -1.32, "O104": -1.32, "O134": -1.29, "O123": -1.32, "O129": -1.33}, "their_changes_from_the_clean_stack": {"O120": 0.0, "O99": 0.01, "O104": -0.01, "O134": -0.01, "O123": -0.01, "O129": 0.01}, "spin_on_the_near_atoms_muB": 0.0, "shift_of_the_oxide's_bands_eV_by_distance_from_that_interface": {"4 Å": 0.06, "7 Å": 0.07, "10 Å": 0.05, "12 Å": 0.03, "15 Å": 0.01}}}, "run_times": ["search of the defect's forms with the learned potential PET-MAD (276 atoms): 209 s on 16 vCPUs (AMD EPYC).", "relaxation with r²SCAN (276 atoms): 187 s on 16 vCPUs (AMD EPYC).", "single point with r²SCAN, 3 runs (276 atoms): 1,720 to 3,972 s each on 32 vCPUs (AMD EPYC, AMD EPYC 9755).", "relaxation with r²SCAN, 4 runs (276 atoms): 879 to 3,206 s each on 32 vCPUs (AMD EPYC, AMD EPYC 9755).", "relaxations with a learned potential, and not DFT (276 atoms): 13 s on one shared H100.", "single point with r²SCAN (276 atoms): 109 s on one H200.", "single point with r²SCAN (276 atoms): 4,857 s on 60 vCPUs (Intel Xeon).", "single point with HSE06, 2 runs (276 atoms): 100 to 821 s each on one H200.", "run in the DFT code that needed a larger machine (276 atoms): 2,455 s on 32 vCPUs (Intel Xeon).", "single point with HSE06 (276 atoms): 3,007 s on 60 vCPUs (AMD EPYC).", "single point with LAK, 2 runs (276 atoms): 1,757 to 5,245 s each on 32 vCPUs (AMD EPYC, AMD EPYC 9755).", "single point with PBEsol, 2 runs (276 atoms): 1,761 to 3,246 s each on 32 vCPUs (AMD EPYC, Intel Xeon)."]}